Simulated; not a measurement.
{"formula": "La2AgZn3", "space_group": "Fmmm", "property": "Bader charges", "method": {"name": "r²SCAN, with Bader's analysis of the density", "program": "our DFT code", "known_error": "In our tests on over 100 crystals, our DFT code's and VASP's mean charges of an element differed by 0.01 e in the median, and by about 0.3 e at most, in perchlorates, where our DFT code's match a calculation with all the electrons."}, "notes": ["A Bader charge is not an oxidation state: in a salt it's usually smaller, and in an alloy it also counts how the atoms share the space.", "Our own script averages the atoms' charges, and gives any maximum of the density on a bond between two like atoms of a non-metal or metalloid to those atoms.", "Electrons between the atoms, as in an electride, count as an atom's unless the density has a maximum there."], "values": {"mean_charges_e": {"La": 1.36, "Ag": -0.94, "Zn": -0.59}, "mean_basin_volumes_Å3": {"La": 23.6, "Ag": 25.8, "Zn": 21.9}}, "structure": {"cell": {"a": 7.372, "b": 9.314, "c": 16.172}, "sites": [["La", "8f", 0.25, 0.25, 0.25], ["La", "8g", 0.2416, 0, 0], ["Ag", "8i", 0, 0, 0.1681], ["Zn", "8i", 0, 0, 0.337], ["Zn", "16m", 0, 0.2443, 0.4182]], "relaxed_in": "r²SCAN", "starting_structure": "a calculated one from the Alexandria database"}, "ground_state": {"method": "r²SCAN", "program": "our DFT code", "energy_above_hull_meV_per_atom": 20, "magnetic_order": "none"}, "run_times": {"this_property": ["Our DFT code, r²SCAN single point with Bader charges (12 atoms, 320 k-points): 20 s on 16 vCPUs (AMD EPYC)."]}}